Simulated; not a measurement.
{"material": "amorphous Si₀.₈Nd₀.₂O₁.₉ on GaN", "family": "amorphous insulators on GaN and silicon carbide", "design": {"channel": "GaN", "host": "Si", "guest": "Nd", "share": 0.2, "nitrogen": 0}, "what": "one cell of amorphous Si₀.₈Nd₀.₂O₁.₉", "formula": "Nd8O76Si32", "method": "Quenched from the melt with the learned potential PET-MAD, which also gave the vibrations, and relaxed with its cell in r²SCAN (our DFT code). The gap with vibrations is from one snapshot, so its difference from the gap at rest is noisy. A gap is at Γ. It passes over one filled level for every 20 anions, and up to as many empty ones that are spread over fewer than ten atoms. The optical permittivity is from r²SCAN in VASP.", "check_against_measurements": {"summary": "Barriers for holes were compared with 18 photoemission values from three groups, mostly of simple oxides on GaN. A change of insulator within one group's values was 0.63 eV off, against 1.03 eV for predicting no change, but among the metal oxides alone it was hardly better than predicting no change. Barriers for electrons failed the same check (1.6 eV off, no better than no change), and oxynitrides, the interface's own dipole and the other properties are unchecked.", "properties": {"barrier for holes": {"bar": "missed, with an error in a change of 0.63 eV, where 0.5 was allowed and predicting no change gives 1.03", "least_change_taken_as_resolved": "0.65 eV"}}, "failed": {"barrier for electrons": "an error in a change of 1.63 eV, against a bar of 0.50 and 1.60 for predicting no change"}}, "known_limit": "Against 12 measured cases on GaN and SiC, ten of this method's conduction edges were within about 0.8 eV, as often high as low. MgO's was about 3 eV too low, and that of an oxide of Al and Ti 1.5 eV too high. So a change in the barrier for electrons between insulators was no better than predicting none. Where our DFT code holds a lanthanide's 4f shell in the core, it uses pslibrary's PAW files with an added f projector. That projector was set by agreement with VASP, so a repeat in VASP isn't wholly independent.", "caveats": ["The learned potential treated Nd as La. DFT has Nd with its 4f shell in the core, so the edges leave out any 4f levels.", "By our own rule, a cell is partly crystallised if its cations' strongest Bragg peak is over half a perfect crystal's. Glassy ones have 0.15 to 0.4 of it, and some lie between.", "The hybrid's gaps of these glasses can miss those of real films by about 2 eV either way. Silica's is 9.9 eV against a measured 8.9 (Afanas'ev and Stesmans, 2000), and MgO's barriers on GaN are 2.3 eV for holes and 0.1 for electrons, against a measured 1.2 and 2.8 (Supardan and colleagues, 2019)."], "quench_ps": 13.8, "partly_crystallised": false, "density_g_cm3": 3.334, "optical_permittivity_zz": 2.574, "gap_ev": {"r2scan": 5.149, "hse06": 6.225, "dielectric_dependent_pbe0": 8.347, "dielectric_dependent_pbe0_with_vibrations": 7.907}, "cations": {"Nd": {"anions_around": 7.0, "median_bond_angstrom": 2.478}, "Si": {"anions_around": 4.062, "median_bond_angstrom": 1.627}}, "largest_force_left_ev_angstrom": 0.027, "structure_from_learned_potential": {"lattice_angstrom": [[11.882, 0.0, 0.0], [0.0, 11.882, 0.0], [0.0, 0.0, 11.882]], "sites_fractional": [["O", 0.6629, 0.3875, 0.5093], ["O", 0.4143, 0.7858, 0.3217], ["O", 0.7039, 0.5679, 0.8713], ["O", 0.5786, 0.9224, 0.8223], ["Si", 0.4862, 0.6902, 0.0568], ["Si", 0.1392, 0.4103, 0.4081], ["Nd", 0.3382, 0.0645, 0.5044], ["Si", 0.9982, 0.3298, 0.5854], ["O", 0.3909, 0.3643, 0.0096], ["O", 0.103, 0.6005, 0.7087], ["O", 0.8213, 0.7679, 0.9109], ["Si", 0.8203, 0.6354, 0.9015], ["O", 0.7372, 0.6246, 0.3794], ["O", 0.5181, 0.5559, 0.043], ["Nd", 0.9355, 0.2872, 0.882], ["Si", 0.6811, 0.8311, 0.1905], ["Nd", 0.3595, 0.3228, 0.7794], ["O", 0.5263, 0.0434, 0.6324], ["O", 0.0894, 0.7203, 0.5292], ["Si", 0.9918, 0.9996, 0.5087], ["O", 0.902, 0.5684, 0.2211], ["Si", 0.6868, 0.301, 0.1987], ["O", 0.4752, 0.7675, 0.9444], ["Si", 0.4584, 0.8866, 0.88], ["O", 0.2483, 0.9223, 0.3186], ["O", 0.8752, 0.1315, 0.7459], ["Si", 0.1121, 0.4144, 0.1425], ["O", 0.7976, 0.7529, 0.1923], ["O", 0.5796, 0.3932, 0.9098], ["O", 0.0653, 0.3143, 0.4691], ["O", 0.4852, 0.4169, 0.3815], ["O", 0.1026, 0.4193, 0.2783], ["O", 0.0402, 0.1333, 0.9871], ["Si", 0.1379, 0.1396, 0.6768], ["O", 0.3857, 0.6769, 0.6914], ["O", 0.1872, 0.998, 0.9914], ["O", 0.889, 0.0852, 0.5222], ["O", 0.0986, 0.0498, 0.5806], ["O", 0.9309, 0.7381, 0.3634], ["Si", 0.3899, 0.9155, 0.2911], ["Si", 0.2612, 0.6143, 0.1715], ["Si", 0.8309, 0.1602, 0.6214], ["O", 0.5176, 0.24, 0.729], ["Si", 0.6925, 0.0765, 0.0765], ["O", 0.5575, 0.0985, 0.0761], ["O", 0.1832, 0.3064, 0.0993], ["O", 0.9129, 0.6446, 0.5647], ["O", 0.5115, 0.2244, 0.5034], ["Si", 0.3639, 0.4217, 0.3242], ["O", 0.1213, 0.5294, 0.4756], ["Si", 0.7098, 0.4302, 0.8881], ["Si", 0.0684, 0.0156, 0.0626], ["Si", 0.5172, 0.4203, 0.0287], ["O", 0.1863, 0.5226, 0.1009], ["O", 0.0629, 0.257, 0.6824], ["O", 0.2654, 0.1775, 0.658], ["O", 0.4083, 0.9475, 0.1603], ["O", 0.7947, 0.3974, 0.9932], ["Si", 0.0423, 0.5661, 0.8291], ["Nd", 0.5749, 0.7267, 0.4359], ["O", 0.407, 0.617, 0.4874], ["Si", 0.8331, 0.6637, 0.2948], ["O", 0.9045, 0.5866, 0.8045], ["Si", 0.1635, 0.1088, 0.9132], ["O", 0.7384, 0.1832, 0.1515], ["O", 0.0432, 0.9778, 0.3851], ["O", 0.0551, 0.4331, 0.8558], ["O", 0.5831, 0.5939, 0.6118], ["Si", 0.1523, 0.0254, 0.3142], ["O", 0.5838, 0.7494, 0.1311], ["O", 0.4146, 0.9917, 0.9521], ["O", 0.9851, 0.4102, 0.0917], ["Si", 0.446, 0.577, 0.6143], ["Si", 0.5765, 0.326, 0.4298], ["O", 0.98, 0.918, 0.0413], ["O", 0.4512, 0.0023, 0.3716], ["Nd", 0.8271, 0.953, 0.8455], ["O", 0.3255, 0.5464, 0.276], ["O", 0.6482, 0.8536, 0.317], ["O", 0.7084, 0.9458, 0.1199], ["O", 0.9404, 0.8781, 0.547], ["Si", 0.0464, 0.5851, 0.5847], ["Nd", 0.2539, 0.7158, 0.4164], ["Si", 0.3918, 0.8083, 0.6605], ["Nd", 0.756, 0.4999, 0.6175], ["Si", 0.8607, 0.4736, 0.1139], ["Si", 0.3185, 0.2857, 0.1016], ["O", 0.2118, 0.1293, 0.3713], ["O", 0.2432, 0.2128, 0.8996], ["O", 0.3177, 0.8566, 0.5589], ["O", 0.6384, 0.2714, 0.3216], ["Si", 0.9607, 0.7548, 0.4952], ["O", 0.5276, 0.8323, 0.6238], ["O", 0.3489, 0.1544, 0.0964], ["Si", 0.5665, 0.1767, 0.6235], ["O", 0.7565, 0.0855, 0.9583], ["O", 0.5817, 0.3538, 0.1265], ["O", 0.3575, 0.6799, 0.1025], ["O", 0.3991, 0.4601, 0.6598], ["O", 0.8587, 0.5882, 0.0274], ["Nd", 0.0053, 0.7275, 0.0869], ["O", 0.1142, 0.0704, 0.7916], ["O", 0.9799, 0.4602, 0.6134], ["O", 0.1713, 0.701, 0.2224], ["O", 0.7818, 0.3994, 0.201], ["Si", 0.432, 0.0489, 0.0737], ["O", 0.3616, 0.3357, 0.2203], ["O", 0.7678, 0.3727, 0.7816], ["Si", 0.5982, 0.9355, 0.6845], ["O", 0.6987, 0.1675, 0.6074], ["O", 0.2715, 0.3829, 0.4164], ["O", 0.3699, 0.8767, 0.7766], ["O", 0.0721, 0.6539, 0.9281], ["O", 0.8702, 0.288, 0.584], ["O", 0.0997, 0.0429, 0.1903], ["O", 0.7302, 0.9359, 0.6734]]}, "structure_after_r2scan": {"lattice_angstrom": [[11.718, -0.064, -0.287], [-0.064, 11.658, 0.299], [-0.287, 0.299, 11.93]], "sites_fractional": [["O", 0.6708, 0.3868, 0.5145], ["O", 0.415, 0.7908, 0.322], ["O", 0.6907, 0.5719, 0.8709], ["O", 0.5784, 0.9278, 0.8232], ["Si", 0.4788, 0.6927, 0.0555], ["Si", 0.1425, 0.4066, 0.4146], ["Nd", 0.3413, 0.0688, 0.4967], ["Si", 0.0074, 0.3231, 0.5951], ["O", 0.3779, 0.3699, 0.0133], ["O", 0.1013, 0.6026, 0.717], ["O", 0.8177, 0.77, 0.9164], ["Si", 0.8121, 0.6373, 0.8976], ["O", 0.7358, 0.6271, 0.3738], ["O", 0.5147, 0.5588, 0.0428], ["Nd", 0.9096, 0.2796, 0.8917], ["Si", 0.679, 0.8357, 0.1856], ["Nd", 0.3888, 0.3048, 0.7843], ["O", 0.5265, 0.0387, 0.6255], ["O", 0.0995, 0.7196, 0.5269], ["Si", 0.0049, 0.9997, 0.5108], ["O", 0.9007, 0.5702, 0.2197], ["Si", 0.6805, 0.2989, 0.2091], ["O", 0.4664, 0.7716, 0.9404], ["Si", 0.4523, 0.8936, 0.8721], ["O", 0.2447, 0.9269, 0.3011], ["O", 0.8735, 0.1224, 0.758], ["Si", 0.1063, 0.407, 0.1483], ["O", 0.7968, 0.7577, 0.1856], ["O", 0.5617, 0.3935, 0.9112], ["O", 0.0643, 0.3104, 0.4762], ["O", 0.49, 0.4255, 0.3787], ["O", 0.1033, 0.4153, 0.2833], ["O", 0.0419, 0.1347, 0.9678], ["Si", 0.161, 0.1291, 0.68], ["O", 0.3902, 0.672, 0.6887], ["O", 0.188, 0.999, 0.0076], ["O", 0.9076, 0.0894, 0.5344], ["O", 0.1215, 0.0431, 0.5796], ["O", 0.9353, 0.7396, 0.3589], ["Si", 0.3897, 0.9233, 0.2844], ["Si", 0.2522, 0.6155, 0.1681], ["Si", 0.8376, 0.1525, 0.6281], ["O", 0.5474, 0.2257, 0.7356], ["Si", 0.6919, 0.0898, 0.0746], ["O", 0.5557, 0.1096, 0.0518], ["O", 0.1742, 0.2981, 0.1053], ["O", 0.9194, 0.64, 0.5594], ["O", 0.5077, 0.2292, 0.5078], ["Si", 0.3621, 0.4219, 0.3272], ["O", 0.1309, 0.5275, 0.4795], ["Si", 0.6947, 0.4316, 0.8898], ["Si", 0.0618, 0.0198, 0.058], ["Si", 0.5072, 0.4223, 0.0311], ["O", 0.1788, 0.5184, 0.102], ["O", 0.08, 0.2427, 0.6866], ["O", 0.2892, 0.1714, 0.6596], ["O", 0.4189, 0.9466, 0.1533], ["O", 0.7789, 0.3931, 0.9993], ["Si", 0.0305, 0.5676, 0.8312], ["Nd", 0.5778, 0.7269, 0.432], ["O", 0.4093, 0.6184, 0.4876], ["Si", 0.8338, 0.6644, 0.2912], ["O", 0.8904, 0.5976, 0.7966], ["Si", 0.1714, 0.1055, 0.9121], ["O", 0.7299, 0.1788, 0.1698], ["O", 0.0467, 0.9822, 0.3861], ["O", 0.0271, 0.4315, 0.8619], ["O", 0.5931, 0.5956, 0.6099], ["Si", 0.1484, 0.0314, 0.3057], ["O", 0.5782, 0.7514, 0.1316], ["O", 0.4053, 0.9975, 0.9408], ["O", 0.9751, 0.3999, 0.1005], ["Si", 0.454, 0.5747, 0.6154], ["Si", 0.5797, 0.3301, 0.4341], ["O", 0.9695, 0.923, 0.0302], ["O", 0.449, 0.0139, 0.3629], ["Nd", 0.8086, 0.9603, 0.8683], ["O", 0.318, 0.5499, 0.2799], ["O", 0.6526, 0.8604, 0.3101], ["O", 0.7043, 0.9502, 0.1032], ["O", 0.9463, 0.8757, 0.5432], ["Si", 0.0566, 0.5827, 0.5873], ["Nd", 0.2545, 0.7154, 0.4075], ["Si", 0.3939, 0.8062, 0.6519], ["Nd", 0.7667, 0.5002, 0.6227], ["Si", 0.8547, 0.4699, 0.1168], ["Si", 0.3122, 0.2856, 0.1071], ["O", 0.2133, 0.1361, 0.3589], ["O", 0.2525, 0.2123, 0.898], ["O", 0.3204, 0.8573, 0.5442], ["O", 0.636, 0.2696, 0.332], ["Si", 0.9675, 0.7544, 0.4906], ["O", 0.5331, 0.8267, 0.623], ["O", 0.3504, 0.1544, 0.101], ["Si", 0.5756, 0.1721, 0.6222], ["O", 0.7681, 0.1183, 0.9682], ["O", 0.5734, 0.3501, 0.1304], ["O", 0.3503, 0.6801, 0.099], ["O", 0.4123, 0.453, 0.6647], ["O", 0.8558, 0.5836, 0.0237], ["Nd", 0.9929, 0.7276, 0.0801], ["O", 0.1411, 0.0502, 0.7925], ["O", 0.9925, 0.4555, 0.618], ["O", 0.1629, 0.7032, 0.2131], ["O", 0.7766, 0.3996, 0.2081], ["Si", 0.4307, 0.0525, 0.0632], ["O", 0.3565, 0.3366, 0.2255], ["O", 0.7519, 0.3768, 0.7864], ["Si", 0.6015, 0.931, 0.6854], ["O", 0.7054, 0.1548, 0.5929], ["O", 0.2771, 0.3768, 0.4235], ["O", 0.3701, 0.8804, 0.7605], ["O", 0.0614, 0.6544, 0.9291], ["O", 0.8753, 0.2875, 0.6039], ["O", 0.0779, 0.0519, 0.1862], ["O", 0.7355, 0.9316, 0.6858]]}, "run_times": ["r²SCAN and HSE06 on the channel's crystal in our DFT code (4 atoms): 11 s on 16 vCPUs (Intel Xeon).", "melt, quench and vibrations of the glass with PET-MAD, 6 runs (116 atoms): 2,160 to 2,812 s each on 4 vCPUs (AMD EPYC).", "r²SCAN relaxation of the glass in our DFT code, 6 runs (116 atoms): 204 to 504 s each on 16 vCPUs (AMD EPYC, Intel Xeon).", "levels of the glass in our DFT code, once with HSE06 and twice with dielectric-dependent PBE0, 6 runs (116 atoms): 212 to 333 s each on 16 vCPUs (AMD EPYC).", "melt and quench of the insulator on the channel with PET-MAD, 10 runs (293 atoms): 1,162 to 1,836 s each on 16 vCPUs (AMD EPYC).", "r²SCAN relaxation of the stack in our DFT code, 10 runs (383 atoms): 676 to 1,951 s each on 16 vCPUs (Intel Xeon)."]}